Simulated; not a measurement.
{"formula": "ZnFeCrO4", "space_group": "Imma", "property": "dielectric response", "method": {"name": "r²SCAN+U (U = 2.5 eV on Fe and 1 eV on Cr) finite displacements for the vibrations and the Born charges, by forces and Berry phases, and HSE06 perturbation theory for the electronic permittivity, at 0 K, in its magnetic order", "program": "dft", "known_error": "In our tests of this method on magnetic insulators in which HSE06 gave a value, most of them with a U, the electronic permittivity was typically 5% from the measured one (12 crystals, whose mean errors reached 10%), and the static one typically 7% (15, many measured at room temperature, whose mean errors reached 21%)."}, "notes": ["Perturbation theory here doesn't take r²SCAN with spin, so the electronic permittivity is HSE06's, on the same structure.", "The indices and the reflectance, at normal incidence, hold well below the gap and above the vibrations, and the polarisability is by Clausius and Mossotti's relation. A single permittivity is a mean over directions, and the single index and the reflectance follow from the mean electronic permittivity. The principal indices are listed lowest first, and the birefringence is their spread.", "Tensors have x along a and y in the plane of a and b, and a Born tensor is that of the atom at its site's listed position, with a row for each direction of the field. An element's sites are numbered in the structure's order.", "The listed frequencies are harmonic, at Γ and transverse, with each degenerate set given once. Stability away from Γ wasn't calculated.", "The remaining notes are on the crystal's structure and ground state.", "In our tests on oxides, the gap in r²SCAN with a U missed measured ones by 0.5 eV on average, and was about as often too wide as too narrow.", "r²SCAN+U can choose the wrong magnetic order, or give one to a crystal that really has none."], "structure": {"cell": {"a": 5.93, "b": 5.943, "c": 8.372}, "sites": [["Zn", "4e", 0, 0.25, 0.6267], ["Fe", "4c", 0.25, 0.25, 0.25], ["Cr", "4a", 0, 0, 0], ["O", "8h", 0, 0.0192, 0.2377], ["O", "8i", 0.2256, 0.25, 0.0078]], "relaxed_in": "r²SCAN+U (U = 2.5 eV on Fe and 1 eV on Cr)", "starting_structure": "a calculated one from the Materials Project"}, "values": {"static_permittivity": 12.1, "electronic_permittivity": 4.58, "ionic_permittivity": 7.55, "refractive_index": 2.14, "principal_refractive_indices": [2.136, 2.141, 2.143], "birefringence": 0.007, "reflectance_below_the_gap": 0.132, "electronic_polarisability_Å3_per_formula_unit": 9.58, "static_permittivity_tensor": [[13.2, 0, 0], [0, 11.2, 0], [0, 0, 11.9]], "electronic_permittivity_tensor": [[4.58, 0, 0], [0, 4.56, 0], [0, 0, 4.59]], "born_charges_e": [{"site": "Zn", "mean": 2.35, "tensor": [[2.39, 0, 0], [0, 2.33, 0], [0, 0, 2.35]]}, {"site": "Fe", "mean": 3.57, "tensor": [[4.19, 0, 1.0], [0, 2.89, 0], [1.01, 0, 3.64]]}, {"site": "Cr", "mean": 2.82, "tensor": [[2.29, 0, 0], [0, 3.5, 0.59], [0, 0.64, 2.68]]}, {"site": "O1", "mean": -2.22, "tensor": [[-2.19, 0, 0], [0, -2.13, -0.02], [0, 0.09, -2.32]]}, {"site": "O2", "mean": -2.16, "tensor": [[-2.24, 0, 0.09], [0, -2.23, 0], [-0.03, 0, -2.02]]}], "infrared_active_frequencies_cm-1": [145, 155, 173, 181, 182, 248, 307, 335, 353, 377, 414, 423, 434, 448, 462, 489, 559, 564, 566, 644], "permittivity_that_each_adds": [0.21, 0.0, 0.44, 0.05, 0.2, 0.4, 1.22, 0.0, 0.58, 0.76, 0.44, 0.4, 0.48, 1.21, 0.61, 0.03, 0.13, 0.17, 0.23, 0.0], "other_optical_frequencies_cm-1": [151, 177, 178, 182, 262, 351, 363, 397, 398, 419, 432, 477, 478, 478, 486, 578, 587, 592, 674], "highest_polar_longitudinal_frequency_cm-1": 676}, "ground_state": {"method": "r²SCAN+U", "program": "dft", "energy_above_hull_meV_per_atom": 0, "magnetic_order": "ferrimagnetic"}, "notes_on_the_results": {"notes": ["Of the 7.55 that the ions add to the mean permittivity, 1.22 comes from the vibration at 307 cm⁻¹ (kinetic energy 40% Fe, 23% Zn, 19% O and 18% Cr), 1.21 from that at 448 cm⁻¹ (65% O and 33% Cr) and 0.76 from that at 377 cm⁻¹ (82% O and 13% Fe). The lowest vibration that adds 0.1 or more is at 145 cm⁻¹ (72% Fe and 16% Cr), and adds 0.21. The polar vibrations' mean frequency, weighted by what each adds and taken over inverse squares, is 308 cm⁻¹.", "The lowest optical vibration's kinetic energy is 72% Fe and 16% Cr, and the highest one's 100% O.", "The structure's symmetry forbids piezoelectricity.", "For comparison, the crystal was relaxed again and calculated wholly in PBEsol, with a U of 2.8 eV on Cr and 3.5 eV on Fe. Its volume there is 0.5% smaller. Its gap on the k-mesh is then 1.18 eV. That gives a mean electronic permittivity of 5.78 and a static one of 13.9, with the lowest vibration at 135 cm⁻¹. That relaxation, and any run in PBEsol with phonons or Berry phases, count in this record's times, but not in its values."]}, "run_times": {"this_property": ["r²SCAN+U finite-difference Γ-point phonons with their ground state (14 atoms, 5×5×5 k-mesh, spin-polarised): 2.1 min on 16 vCPUs (AMD EPYC).", "r²SCAN+U single point with Berry-phase polarisation, 9 runs (14 atoms, 5×5×5 k-mesh, spin-polarised): 22 to 45 s each on 4 vCPUs (AMD EPYC), summing to 5.3 min.", "r²SCAN+U single point with Berry-phase polarisation, 7 runs (14 atoms, 5×5×5 k-mesh, spin-polarised): 13 to 19 s each on 16 vCPUs (AMD EPYC), summing to 1.9 min.", "HSE06 single point (14 atoms, 3×3×3 k-mesh, spin-polarised): 15 s on 16 vCPUs (AMD EPYC).", "HSE06 DFPT permittivity and Born charges with their ground state (14 atoms, 3×3×3 k-mesh, further k-points of its own for the field's response, spin-polarised): 2.7 min on 16 vCPUs (AMD EPYC).", "PBEsol+U single point, 2 runs (14 atoms, spin-polarised): 12 s (4×4×4 k-mesh) and 25 s (300 k-points) on 4 vCPUs (AMD EPYC).", "PBEsol+U relaxation (14 atoms, 4×4×4 k-mesh, spin-polarised, 5 steps): 22 s on 4 vCPUs (AMD EPYC).", "PBEsol+U single point with band energies (14 atoms, 300 k-points, bands at 92 k-points, spin-polarised): 14 s on 16 vCPUs (AMD EPYC).", "PBEsol+U single point with band energies, 2 runs (14 atoms, 300 k-points, spin-polarised): 22 s (bands at 17 k-points) and 23 s (bands at 11 k-points) on 4 vCPUs (AMD EPYC).", "PBEsol+U DFPT Γ-point phonons, permittivity and Born charges with their ground state (14 atoms, 144 k-points, further k-points of its own for the field's response, spin-polarised): 97 s on 16 vCPUs (AMD EPYC).", "Together these used 2.8 vCPU-hours."]}}